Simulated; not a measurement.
{"formula": "K2UAs2Se6", "space_group": "P-1", "property": "magnetic ground state among collinear orders", "method": {"name": "r²SCAN+rVV10", "program": "dft", "known_error": "On compounds of Ce, Yb and the actinides in our tests, it told rightly whether a magnet has a net moment or is an antiferromagnet in 29 of 41, and gave moments to 30 of 43 that have no magnetic order. Its competing phases and elements may have used any of our builds. Put on one zero, their energies agreed within 0.13 meV per atom in nine of ten, but about one magnetic run in fifty ended in another state."}, "notes": ["The moments are spins alone, and a site's is that within a sphere whose radius is about 0.4 of its atom's shortest bond.", "A label such as Se2 counts that element's sites, in the structure's order.", "The values with spin–orbit coupling rest on a further run, with no atom moved and the spins started along c. All the others leave it out. A small change in an actinide's spin doesn't show that the coupling matters little.", "A partly filled 5f shell has several states in r²SCAN, and a calculation can end in one that is up to 0.1 eV per atom above the lowest, with another gap and another ranking of the magnetic orders. An order of the 5f electrons can distort a crystal far more here than it really does: in our tests it strained a cubic one by 3.5%.", "The moments on uranium are the spins alone, without the orbital moment, which opposes the spin and is usually as large or larger. The real moments on uranium, and their order, may be quite different, or they may vanish.", "r²SCAN puts the filled 5f levels of uranium too high and the empty ones too low, so the real gap may be much wider than r²SCAN's.", "With spin–orbit coupling a gap in r²SCAN+rVV10 is usually too narrow, so it needn't be nearer the real one than the gap without."], "caution": "Some of these results are doubtful; see the notes after them.", "values": {"magnetic_order": "antiferromagnetic", "kind_of_order_is_decided_in_this_method": true, "net_moment_μB_per_formula_unit": 0.0, "site_moments_μB": {"U": [1.96, -1.96], "Se2": [0.03, -0.03]}, "with_spin_orbit": {"sizes_of_spin_moments_μB": {"U": 1.83}}, "without_it_on_the_same_k_points": {"sizes_of_spin_moments_μB": {"U": 1.96}}, "list_of_orders_from_another_structure_or_filling": [{"order": "spins opposed in none of the U–U pairs at 7.03 Å, all at 7.11 Å and none at 8.14 Å", "energy_meV_per_magnetic_atom": -2.4}, {"order": "the ground state's order (spins opposed in all of the U–U pairs at 7.03 Å, half at 7.11 Å and all at 8.14 Å)", "energy_meV_per_magnetic_atom": -1.8}, {"order": "spins opposed in all of the U–U pairs at 7.03 Å, half at 7.11 Å and none at 8.14 Å", "energy_meV_per_magnetic_atom": -1.8}, {"order": "spins opposed in none of the U–U pairs at 7.03 Å, none at 7.11 Å and all at 8.14 Å", "energy_meV_per_magnetic_atom": 0.0}, {"order": "parallel spins", "energy_meV_per_magnetic_atom": 0}]}, "structure": {"cell": {"a": 7.029, "b": 7.073, "c": 8.138, "alpha": 79.92, "beta": 71.84, "gamma": 60.95}, "sites": [["K", "2i", 0.1968, 0.6616, 0.4958], ["U", "1a", 0, 0, 0], ["As", "2i", 0.3116, 0.3375, 0.0558], ["Se", "2i", 0.0305, 0.3599, 0.7905], ["Se", "2i", 0.2389, 0.0339, 0.2064], ["Se", "2i", 0.4162, 0.7005, 0.793]], "relaxed_in": "r²SCAN+rVV10", "starting_structure": "a calculated one from the Alexandria database"}, "ground_state": {"method": "r²SCAN+rVV10", "program": "dft", "energy_above_hull_meV_per_atom": 51}, "notes_on_the_results": {"notes": ["By their coarse meshes of k-points, the list's energies can be several meV off.", "The runs in the list of orders had another structure, spin state or filling of the orbitals than the ground state, so their energies don't measure the coupling of its spins.", "The crystal's relaxation began in space group C2/m with 11 atoms in the primitive cell, and didn't keep that symmetry.", "Spins are opposed in all of the U–U pairs at 7.03 Å and in none at 7.07 Å. The spins form alternating (101) layers, 5.4 Å apart. With its spins parallel, the net moment is 2.00 μB per formula unit, which counts the spin outside the spheres too.", "This is the lowest state found from 12 collinear starts. The list's distances and energies, per U, are from rougher runs with fewer k-points, on one structure from earlier in the search, far from the final one. With the two compared states relaxed and with the full k-points, this state lies 1.3 meV per U below parallel spins. The order that is lowest in the list ends 191 meV per U above this one. It seems to lack the change of structure that this one has. So that difference may be no coupling of the spins, and the pattern of the opposed spins is in doubt.", "Parallel spins gain 190 meV per U by a distortion that changes the crystal's symmetry, to which an opposed order led, and the comparison allows for that. Much of that gain may come from another filling of the f orbitals, and not from the atoms' moves.", "The ground state's band edges weren't searched for again with spin–orbit coupling, so its gap with that may be too wide."]}}